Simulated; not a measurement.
{"formula": "MgAgIn", "space_group": "P-6m2", "property": "electric field gradients and quadrupole couplings", "method": {"name": "r²SCAN", "program": "dft", "known_error": "In our tests on 74 crystals, 83 quadrupole couplings of various elements lay typically 10% from the measured ones, and within 25% four times in five, though small ones can be far off."}, "notes": ["The gradients are for atoms at rest. Vzz is the tensor's principal value of largest size. A coupling is the size of eQVzz/h, for the isotope's tabulated quadrupole moment Q (Stone, IAEA, INDC(NDS)-0833, 2021).", "Spin–orbit coupling is left out, which can move the gradients at and beside In. In our tests it moved some heavy elements' by next to nothing, and Bi's in Bi₂Se₃ by over half."], "caution": "Some of these results are doubtful; see the notes after them.", "values": {"sites": {"Mg": {"Vzz_1e21_V_per_m2": -0.16, "asymmetry": 0.0, "isotope": "25Mg", "quadrupole_coupling_size_MHz": 0.78, "highest_NQR_line_MHz": 0.234}, "Ag": {"Vzz_1e21_V_per_m2": 6.12, "asymmetry": 0.0}, "In": {"Vzz_1e21_V_per_m2": 12.3, "asymmetry": 0.0, "Vzz_axis": "along c", "isotope": "115In", "quadrupole_coupling_size_MHz": 230, "highest_NQR_line_MHz": 38.3}}}, "structure": {"cell": {"a": 4.754, "c": 3.188}, "sites": [["Mg", "1a", 0, 0, 0], ["Ag", "1d", "1/3", "2/3", 0.5], ["In", "1f", "2/3", "1/3", 0.5]], "relaxed_in": "r²SCAN", "starting_structure": "a guess, made by putting other elements into a known structure and scaling its cell"}, "ground_state": {"method": "r²SCAN", "program": "dft", "energy_above_hull_meV_per_atom": 54, "magnetic_order": "none"}, "notes_on_the_results": {"notes": ["By Löwdin's projections, In's p orbital along the axis of Vzz holds 0.81 electrons, and the two across it 1.13 each on average. These counts move charge from anions to cations, so they compare only between sites with like neighbours, and to about 0.03 electron. In our tests such counts followed large changes of a gradient, but not always those of about 10%.", "At Mg and Ag, a coarser mesh of k-points may change the gradient by up to a quarter, or by 0.04 × 10²¹ V/m² where it is small.", "The remaining notes are on the crystal's structure and ground state.", "The crystal lies 54 meV per atom above another structure of this formula, one from Alexandria in space group P-62m."]}, "run_times": {"this_property": ["r²SCAN single point with electric field gradients (3 atoms, 20,160 k-points): 17 s on 16 vCPUs (Intel Xeon).", "r²SCAN single point with electric field gradients (3 atoms, 7,514 k-points): 26 s on 4 vCPUs (Intel Xeon).", "r²SCAN single point (3 atoms, 4,116 k-points): 25 s on 4 vCPUs (Intel Xeon).", "Together these used 7.9 vCPU-minutes."]}}